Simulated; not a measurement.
{"formula": "C11H14ClNOS", "space_group": "P2_1", "property": "refractive index and optical absorption", "method": {"name": "r²SCAN+rVV10 by independent particles, moved to HSE06's gap, without excitons, local fields, phonons or spin–orbit coupling", "program": "dft", "known_error": "In our tests on three crystals of molecules or rare-gas atoms the refractive index was 6 to 9% too high, partly because their relaxed cells are denser than the measured ones."}, "notes": ["Local fields, which are strong in a molecule or a molecular ion, would lower the index most along its bonds, and can halve the birefringence, though they hardly changed a carbonate's.", "The onsets rest on HSE06's gap, which is too narrow in such crystals, and leave out excitons, which lower a real edge and so take back much of that error, or reverse it. In our two tests, that gap lay 0.3 and 0.4 eV above the measured edge of absorption.", "Coordinates of k are in the reciprocal axes of the conventional cell.", "The remaining notes are on the crystal's structure and ground state.", "In a crystal of molecules, the gap in r²SCAN+rVV10 was typically 35 to 45% narrower than by G₀W₀ in our tests."], "caution": "Some of these results are doubtful; see the notes after them.", "values": {"refractive_index_at_long_wavelengths": 1.79, "electronic_permittivity": 3.21, "refractive_index_at_589_nm": 1.86, "refractive_index_at_589_nm_by_polarisation": {"at 37° from c": 1.64, "along b": 1.75, "at 49° from a": 2.16}, "birefringence_at_long_wavelengths": 0.41, "birefringence_at_589_nm": 0.524, "abbe_number": 13, "onset_of_direct_absorption_at_1_per_μm_eV": 3.61, "onset_above_band_gap_eV": 0.11, "onset_of_direct_absorption_at_10_per_μm_eV": 3.65, "direct_absorption_at_589_nm_per_μm": 0, "efficiency_of_an_ideal_solar_cell_0.5_μm_thick_by_direct_absorption_percent": 0.8}, "structure": {"cell": {"a": 5.308, "b": 9.87, "c": 11.183, "beta": 101.49}, "sites": [["C", "2a", 0.0371, -0.02, 0.0736], ["C", "2a", 0.1493, 0.9229, 0.3993], ["C", "2a", 0.1629, 0.1814, 0.3976], ["C", "2a", 0.2045, 0.5, 0.0123], ["C", "2a", 0.3075, 0.0493, 0.391], ["C", "2a", 0.3399, 0.0367, 0.8205], ["C", "2a", 0.2985, 0.3979, 0.096], ["C", "2a", 0.3438, 0.6209, 0.014], ["C", "2a", 0.43, 0.1403, 0.9023], ["C", "2a", 0.4722, 0.9152, 0.8207], ["C", "2a", 0.4439, 0.547, 0.5135], ["H", "2a", -0.0254, 0.1799, 0.3371], ["H", "2a", 0.0342, 0.424, 0.6653], ["H", "2a", 0.1423, 0.8855, 0.0674], ["H", "2a", 0.1112, 0.9161, 0.4917], ["H", "2a", 0.1389, 0.1968, 0.4915], ["H", "2a", 0.2565, 0.8329, 0.3823], ["H", "2a", 0.1916, 0.3042, 0.0969], ["H", "2a", 0.2698, 0.2682, 0.3726], ["H", "2a", 0.2717, 0.6997, 0.9486], ["H", "2a", 0.3266, 0.2351, 0.8977], ["H", "2a", 0.3979, 0.8359, 0.7564], ["H", "2a", 0.3236, 0.635, 0.5215], ["H", "2a", 0.3334, 0.4554, 0.5211], ["H", "2a", 0.508, 0.0492, 0.5772], ["O", "2a", 0.5159, 0.9064, 0.2284], ["N", "2a", 0.1252, 0.0699, 0.154], ["S", "2a", 0.4163, 0.045, 0.2419], ["Cl", "2a", 0.0566, 0.0613, 0.7152]], "relaxed_in": "r²SCAN+rVV10", "starting_structure": "a measured one from the Crystallography Open Database"}, "ground_state": {"method": "r²SCAN+rVV10", "program": "dft", "energy_above_hull_meV_per_atom": 220, "magnetic_order": "none"}, "notes_on_the_results": {"notes": ["Every transition is moved up by 0.84 eV, which makes the least direct gap 3.61 eV, as in HSE06. The band gap in HSE06 is 3.50 eV, and without phonons nothing is absorbed between the two.", "The transition across r²SCAN+rVV10's least direct gap, at the zone-boundary point k = (0.5, 0, −0.5), is allowed: its Kane energy 2|p|²/m is 1.20 eV, as a mean over polarisations.", "Some polarisation reaches 1 per μm at 3.61 eV, but from 4.12 to 4.38 eV none does, and only at 4.54 eV do they all. The first polarisation lies at 45° from c and the last at 20° from c, 66° apart. In between, the strongest absorption falls back to 0.00 per μm, at 4.12 eV.", "Up to 11 eV, the mean ε₂, smoothed by 0.1 eV, has peaks of 6.1 at 3.8 eV, 2.9 at 4.6 eV, 2.2 at 6.1 eV and 1.5 at 7.4 eV.", "A weaker band lies below the main absorption, and the onset at 1 per μm may be either's.", "The remaining notes are on the crystal's structure and ground state.", "Its volume ends 10% smaller than in the measured structure from which it began. The calculation leaves out thermal and zero-point expansion."]}, "run_times": {"this_property": ["HSE06 single point with band energies (58 atoms, 20 k-points, bands at 6 k-points): 44 s on 32 vCPUs (Intel Xeon).", "r²SCAN+rVV10 single point with independent-particle optics (58 atoms, 45 k-points, 222 bands, k·p interpolation between the k-points): 54 s on 16 vCPUs (AMD EPYC).", "r²SCAN+rVV10 single point with independent-particle optics (58 atoms, 45 k-points, 1 k-point for the optics, 81 empty bands): 65 s on 16 vCPUs (AMD EPYC).", "Together these used 55 vCPU-minutes."]}}